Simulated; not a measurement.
{"formula": "Li8SiO6", "space_group": "P6_3cm", "property": "relaxed structure and formation energy", "method": {"name": "r²SCAN", "program": "dft", "known_error": "On oxides and halides in our tests, it missed measured formation enthalpies by 0.07 eV per atom and volumes by 1% on average. Its competing phases and elements may have used one too. Put on one zero, their energies agreed within 0.13 meV per atom in nine of ten, but about one magnetic run in fifty ended in another state."}, "notes": ["A learned potential took the relaxation's first steps, and DFT finished it. No distortion of lower symmetry was looked for, except any that an order of spins or orbitals brings, so the crystal may be unstable against one.", "The hull is built from a list of measured and predicted phases of these elements, in the same method. Most of those were relaxed by a learned potential and then loosely by DFT, which in a few left the potential's cell as it was.", "A label such as Li1 counts that element's sites, in the structure's order.", "The formation energy is relative to bcc Li, diamond Si and O₂ molecules.", "The gap in r²SCAN is typically 20 to 30% too narrow, by our tests."], "structure": {"cell": {"a": 5.389, "c": 10.572}, "sites": [["Li", "4b", "1/3", "2/3", 0], ["Li", "6c", 0.3087, 0, 0.1416], ["Li", "6c", 0.3931, 0, 0.7822], ["Si", "2a", 0, 0, 0.4122], ["O", "2a", 0, 0, 0.2545], ["O", "4b", "1/3", "2/3", 0.1921], ["O", "6c", 0.2887, 0, 0.9587]], "relaxed_in": "r²SCAN", "before_relaxation": {"source": "a measured one from the Crystallography Open Database", "space_group": "P6_3cm", "cell": {"a": 5.424, "c": 10.626}, "sites": [["Li", "4b", "1/3", "2/3", 0], ["Li", "6c", 0.3082, 0, 0.1428], ["Li", "6c", 0.3973, 0, 0.7844], ["Si", "2a", 0, 0, 0.4128], ["O", "2a", 0, 0, 0.2562], ["O", "4b", "1/3", "2/3", 0.1936], ["O", "6c", 0.2869, 0, 0.9593]]}}, "values": {"formation_energy_eV_per_atom": -2.328, "energy_above_hull_meV_per_atom": 0, "cohesive_energy_eV_per_atom": 4.62, "band_gap_eV": 5.4, "gap_is_direct": true, "least_direct_gap_eV": 5.4, "density_g_per_cm3": 2.24, "volume_Å3_per_atom": 8.86, "magnetic_order": "none", "dimensions_of_bonding": 3, "is_polar": true, "nearest_neighbours_Å": {"Si–O": 1.63, "Li–O": 1.91}, "neighbours": {"Li1, Li2 and Li3": "4 O at 1.91 to 2.14 Å [LiO₄, with angles of 81 to 124°]", "Si": "4 O (3 at 1.63 and 1 at 1.67 Å) [SiO₄ tetrahedron]", "O1": "1 Si at 1.67 Å and 6 Li (3 at 2.05 and 3 at 2.14 Å)", "O2": "7 Li (3 at 1.91, 3 at 1.94 and 1 at 2.03 Å)", "O3": "1 Si at 1.63 Å and 4 Li (1 at 1.94, 1 at 1.95 and 2 at 1.98 Å)"}, "shortest_distances_of_other_pairs_Å": {"Li–Li": 2.19, "Li–Si": 2.53}, "lowest_mixture_of_other_formulas": [{"formula": "Li4SiO4", "space_group": "P-1", "share_of_atoms": 0.6, "formation_energy_eV_per_atom": -2.551, "structure_is_from": "the Materials Project"}, {"formula": "Li2O", "space_group": "Fm-3m", "share_of_atoms": 0.4, "formation_energy_eV_per_atom": -1.982, "structure_is_from": "the Materials Project"}], "energy_above_that_mixture_meV_per_atom": -5}, "measured": ["Measured at an unlisted temperature: a = 5.424 Å and c = 10.626 Å (Hofmann and Hoppe, Zeitschrift für anorganische und allgemeine Chemie 555, 118, 1987; COD 1538264). The relaxed volume is 1.8% smaller. In the measured cell, the relaxed fractional coordinates put every atom within 0.03 Å of its measured place.", "Measured: volume 9.03 Å³/atom (diffraction)."], "notes_on_the_results": {"notes": ["Through its 4 O, Li1 shares edges with 3 Li, and corners with 9 Li (Li–O–Li 93 to 120°) and 3 Si. Through its 4 O, Li2 shares edges with 5 Li, and corners with 10 Li (Li–O–Li 89 to 165°) and 2 Si. Through its 4 O, Li3 shares edges with 3 Li and 1 Si, and corners with 14 Li (Li–O–Li 93 to 165°). Through its 4 O, Si shares edges with 3 Li, and corners with 12 Li.", "Learned potentials relaxed some other structures of this formula and put them higher, and DFT didn't calculate them. The nearest is in space group R-3, and is estimated to lie about 135 meV per atom higher.", "The relaxed crystal is itself among the listed phases, one from the Materials Project, and the Materials Project or the COD lists a sample in its space group.", "No moments survive from a start with parallel spins.", "The band gap is direct, at Γ."]}, "run_times": {"relaxation_and_ground_state": ["The learned potential PET-MAD, first guess at the structure, which DFT may not use (30 atoms): 14 s on 4 vCPUs (AMD EPYC).", "r²SCAN single point, 2 runs (30 atoms): 19 s (196 k-points) and 30 s (75 k-points, spin-polarised) on 4 vCPUs (AMD EPYC).", "r²SCAN relaxation (30 atoms, 75 k-points, 5 steps): 10 s on 16 vCPUs (AMD EPYC).", "r²SCAN single point with band energies (30 atoms, 75 k-points, bands at 36 k-points): 7 s on 16 vCPUs (AMD EPYC).", "r²SCAN single point with band energies (30 atoms, 75 k-points, bands at 3 k-points): 15 s on 4 vCPUs (AMD EPYC).", "Together these used 9.7 vCPU-minutes."]}}